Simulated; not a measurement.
{"formula": "TlCuGa2Br8", "space_group": "P-3", "property": "spin–orbit splittings at the band edges", "method": {"name": "r²SCAN with spin–orbit coupling", "program": "dft", "known_error": "In our tests on 11 semiconductors with no atom heavier than tellurium, r²SCAN's split-off energies were typically 5% under the measured ones (in Carrier and Wei, arXiv:cond-mat/0403409), while its gaps are usually too narrow, and its spin splittings have had only one test against measurement (Sakano et al., arXiv:1205.3005)."}, "notes": ["The bands, and so the gap, were made self-consistent with spin–orbit coupling, with no atom moved.", "The crystal has an inversion, which with time reversal keeps every level twofold, so no band's spins are split.", "The remaining notes are on the crystal's structure and ground state.", "r²SCAN binds monovalent Cu in halides too weakly against divalent Cu and the metal, by 0.3 to 0.5 eV for each Cu atom in our tests against measurement. So it makes the real CuCl, CuBr and CuI unstable, and halides with less Cu too stable.", "r²SCAN+rVV10 puts Cu's and Ag's filled d levels too high, so such a compound's gap is typically 1 to 2 eV too narrow, and can close."], "values": {"r²SCAN_gap_without_the_coupling_eV": 1.85, "r²SCAN_gap_with_the_coupling_eV": 1.84, "valence_top_at": "Γ", "conduction_bottom_at": "Γ", "valence_spin_splitting_meV": 0, "valence_spin_splitting_coefficient_α_eV_Å": 0, "conduction_spin_splitting_meV": 0, "conduction_spin_splitting_coefficient_α_eV_Å": 0}, "structure": {"cell": {"a": 6.55, "c": 9.254}, "sites": [["Tl", "1a", 0, 0, 0], ["Cu", "1b", 0, 0, 0.5], ["Ga", "2d", "1/3", "2/3", 0.2528], ["Br", "2d", "1/3", "2/3", 0.0006], ["Br", "6g", -0.0042, 0.3204, 0.3295]], "relaxed_in": "r²SCAN+rVV10", "starting_structure": "a calculated one from the Alexandria database"}, "ground_state": {"method": "r²SCAN+rVV10", "program": "dft", "energy_above_hull_meV_per_atom": 29, "magnetic_order": "none"}, "notes_on_the_results": {"notes": ["Without the coupling, neither edge is a threefold level that lies clear of the other bands, so no split-off energy is given."]}, "run_times": {"this_property": ["r²SCAN single point, 2 runs (12 atoms): 7 s (24 k-points) and 16 s (150 k-points) on 4 vCPUs (Intel Xeon).", "r²SCAN single point with band energies, 2 runs (12 atoms, 24 k-points): 9 s (bands at 10 k-points) and 14 s (bands at 38 k-points) on 4 vCPUs (Intel Xeon).", "r²SCAN+SOC single point with band energies (12 atoms, 24 k-points, with a search for the band edges over many further k-points): 16 s on 16 vCPUs (Intel Xeon).", "Together these used 7.3 vCPU-minutes."]}}